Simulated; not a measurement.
{"formula": "Sn", "space_group": "Fm-3m", "property": "plasma frequency and Fermi velocity", "method": {"name": "r²SCAN", "program": "The DFT code and BoltzTraP2 26.3.1", "known_error": "In our tests on 28 metals, its plasma frequencies missed the measured ones by 13% in the median and were mostly too high, most of all in the magnets Fe and FeSn, at 1.7 and 2.6 times the measured."}, "notes": ["BoltzTraP2 interpolated the bands from 550 irreducible k-points. The sums over the Fermi surface are at 300 K, without spin–orbit coupling. The plasma frequency is Drude's, unscreened. All electrons are taken to have one mean free path λ, which isn't calculated. Correlations that make electrons heavier are left out.", "The remaining notes are on the crystal's structure and ground state.", "r²SCAN puts grey tin, the reference for Sn, about 0.1 eV per atom too far below white tin, the metal (against the real difference in Mehl et al., arXiv:2010.07168). So a metal's formation energy can be about 0.1 eV too high for each Sn atom, as our fit to measured intermetallics also finds, with a wide scatter. That changes its energy above the hull only where elemental Sn is a competing phase."], "caution": "The crystal's structure or ground state is in some doubt; see the notes after the results.", "values": {"plasma_frequency_eV": 11.27, "rms_fermi_velocity_1e5_m_per_s": 16.2, "resistivity_times_mean_free_path_1e-16_ohm_m2": 6.4}, "structure": {"cell": {"a": 4.781}, "sites": [["Sn", "4a", 0, 0, 0]], "relaxed_in": "r²SCAN", "starting_structure": "a calculated one from the Materials Project"}, "ground_state": {"method": "r²SCAN", "program": "dft", "energy_above_hull_meV_per_atom": 246, "magnetic_order": "none"}, "notes_on_the_results": {"notes": ["The remaining notes are on the crystal's structure and ground state.", "The crystal's relaxation began in space group Immm with 1 atom in the primitive cell, and ended within 0.03 Å of the higher symmetry of space group Fm-3m.", "Started from a learned potential's guess instead, DFT relaxes the crystal into another form, with space group I4/mmm and 27.22 Å³ per atom, which is 16 meV per atom lower.", "Another structure of this formula, a measured one (COD 9008568) in space group Fd-3m, lies 246 meV per atom below the crystal."]}, "run_times": {"this_property": ["r²SCAN single point with band energies, 3 runs (1 atom, 12×12×12 k-mesh): from 2 s (bands at 320 k-points) to 3 s (bands at 550 k-points) on 4 vCPUs (AMD EPYC), summing to 8 s.", "BoltzTraP2, band interpolation and Boltzmann transport, 2 runs (1 atom, 3 bands): 8 s (244 irreducible k-points) and 9 s (550 irreducible k-points) on 4 vCPUs (AMD EPYC).", "Together these used 1.7 vCPU-minutes."]}}